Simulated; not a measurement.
{"formula": "C18H14N4", "space_group": "P-1", "property": "band gap under pressure", "method": {"name": "r²SCAN+rVV10, from cells of slightly less and more volume with the shape and atoms relaxed, at 0 K", "program": "dft", "known_error": "In our tests of r²SCAN on nine mostly stiff crystals without moments, the gap's dE/d ln V was on average 1.0 eV from the measured one and its dE/dP 7 meV per GPa, though a soft crystal's error per GPa can be many times that."}, "notes": ["Its molecules, chains or layers are only weakly bound to one another, so the modulus, and any slope per GPa, is rough.", "The remaining notes are on the crystal's structure and ground state.", "In a crystal of molecules, the gap in r²SCAN+rVV10 was typically 35 to 45% narrower than by G₀W₀ in our tests."], "values": {"gap_slope_with_pressure_meV_per_GPa": -124, "gap_slope_with_log_volume_eV": 1.47, "least_direct_gap_slope_with_log_volume_eV": 1.14, "hydrostatic_bulk_modulus_GPa": 11.8}, "structure": {"cell": {"a": 4.636, "b": 6.848, "c": 11.512, "alpha": 78.11, "beta": 86.59, "gamma": 72.92}, "sites": [["C", "2i", 0.0246, 0.0784, 0.1923], ["C", "2i", 0.0524, 0.2762, 0.6559], ["C", "2i", 0.1035, 0.841, 0.3844], ["C", "2i", 0.131, 0.0398, 0.8466], ["C", "2i", 0.1412, 0.0192, 0.3081], ["C", "2i", 0.1686, 0.2193, 0.7712], ["C", "2i", 0.2963, 0.1431, 0.3489], ["C", "2i", 0.3268, 0.3509, 0.8101], ["C", "2i", 0.4299, 0.5417, 0.0549], ["H", "2i", 0.0602, 0.2153, 0.134], ["H", "2i", 0.0853, 0.4141, 0.5978], ["H", "2i", 0.1986, 0.7963, 0.473], ["H", "2i", 0.2289, -0.0054, 0.9349], ["H", "2i", 0.1938, 0.6311, 0.0352], ["H", "2i", 0.3654, 0.4785, 0.7416], ["H", "2i", 0.4301, 0.4115, 0.129], ["N", "2i", 0.4141, 0.3197, 0.9168], ["N", "2i", 0.4188, 0.2466, 0.3818]], "relaxed_in": "r²SCAN+rVV10", "starting_structure": "a measured one from the Crystallography Open Database"}, "ground_state": {"method": "r²SCAN+rVV10", "program": "dft", "energy_above_hull_meV_per_atom": 253, "band_gap_eV": 3.01, "magnetic_order": "none"}, "notes_on_the_results": {"notes": ["With 2% less and more volume (steps of 0.02 in ln V), and the shape and atoms relaxed, the pressure changes by +0.26 and −0.22 GPa, which is a bulk modulus of 11.8 GPa. Each 1% of volume changes a by 0.23%, b by 0.37% and c by 0.20%, and the angles too.", "The r²SCAN+rVV10 gap changes by −30 meV when squeezed and by +29 meV when stretched, so dE/d ln V is 1.47 eV and dE/dP is −124.0 meV per GPa.", "The least direct gap changes by −23 meV when squeezed and by +22 meV when stretched, so its dE/d ln V is 1.14 eV and its dE/dP is −96.6 meV per GPa."]}, "run_times": {"this_property": ["r²SCAN+rVV10 relaxation in a fixed cell, 11 runs (36 atoms, 140 k-points): from 20 s (1 step) to 64 s (8 steps) on 16 vCPUs, summing to 7.0 min.", "r²SCAN+rVV10 single point with band energies, 3 runs (36 atoms, 30 k-points): from 7 s to 9 s (both of those: bands at 39 k-points) on 16 vCPUs (AMD EPYC), summing to 24 s.", "Together these used 2.0 vCPU-hours."]}}